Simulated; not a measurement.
{"formula": "Ba3EuNb2O9", "space_group": "P-3m1", "property": "plasma frequency and Fermi velocity", "method": {"name": "r²SCAN", "program": "The DFT code and BoltzTraP2 26.3.1", "known_error": "In our tests on 28 metals, its plasma frequencies missed the measured ones by 13% in the median and were mostly too high, most of all in the magnets Fe and FeSn, at 1.7 and 2.6 times the measured."}, "notes": ["BoltzTraP2 interpolated the bands from 306 irreducible k-points. The sums over the Fermi surface are at 300 K, without spin–orbit coupling. The plasma frequency is Drude's, unscreened. All electrons are taken to have one mean free path λ, which isn't calculated. Correlations that make electrons heavier are left out.", "r²SCAN puts europium's filled 4f states too high, so the real crystal may be a semiconductor, with no Fermi surface.", "These are the figures of the magnetic order that is given, and can change much with that order.", "The remaining notes are on the crystal's structure and ground state.", "r²SCAN can make the volume of a compound of divalent Eu 5% too small. It also binds trivalent Eu too weakly, by about 0.6 eV for each Eu atom beyond its usual error, in our test against measurement.", "r²SCAN can choose the wrong magnetic order in a metal."], "caution": "The crystal's structure or ground state is in some doubt; see the notes after the results.", "values": {"plasma_frequency_eV": 1.0, "rms_fermi_velocity_1e5_m_per_s": 1.36, "resistivity_times_mean_free_path_1e-16_ohm_m2": 105, "lowest_plasma_frequency_eV": 0.95, "highest_plasma_frequency_eV": 1.08, "resistivity_times_mean_free_path_along_best_axis_1e-16_ohm_m2": 93.1, "resistivity_times_mean_free_path_along_worst_axis_1e-16_ohm_m2": 112, "spin_polarisation_of_current_percent": 100}, "structure": {"cell": {"a": 5.964, "c": 7.442}, "sites": [["Ba", "1a", 0, 0, 0], ["Ba", "2d", "1/3", "2/3", 0.3167], ["Eu", "1b", 0, 0, 0.5], ["Nb", "2d", "1/3", "2/3", 0.8348], ["O", "3e", 0.5, 0, 0], ["O", "6i", 0.1777, 0.8223, 0.6926]], "relaxed_in": "r²SCAN", "starting_structure": "a guess, made by putting other elements into another crystal's structure, and relaxing or resizing it with learned potentials"}, "ground_state": {"method": "r²SCAN", "program": "dft", "energy_above_hull_meV_per_atom": 0, "magnetic_order": "ferromagnetic"}, "notes_on_the_results": {"notes": ["The plasma frequency is 0.95 eV in the ab plane and 1.08 along c, with a root mean square of 1.00.", "The resistivity times λ is 112 × 10⁻¹⁶ Ω m² in the ab plane and 93.1 along c, with a harmonic mean of 105.", "The mean plasma frequency is 1.00 eV for the majority spin and 0.04 eV for the minority spin, which add in squares. In these sums the two spins have 0.31 and 0.00 states per eV and atom. With one relaxation time, the current's spin polarisation is 100%, in favour of the majority spin.", "The remaining notes are on the crystal's structure and ground state.", "Its Eu has a moment of about 6 μB, which marks it as trivalent, or nearly so. The real trivalent ion has no moment in its ground state, since its orbital moment, which is left out here, cancels its spin. r²SCAN also puts its one empty majority-spin 4f level at or just above the Fermi level, which closes any real gap or makes it far too narrow.", "r²SCAN puts europium's filled 4f states too high, which often closes a gap, and then makes its magnetic order unreliable. In that functional the crystal's electrons nearly fill whole bands, so the real one may well be a semiconductor."]}, "run_times": {"this_property": ["r²SCAN single point with band energies, 5 runs (15 atoms, 576 k-points, spin-polarised): from 15 s (bands at 55 k-points) to 32 s (bands at 320 k-points) on 16 vCPUs (AMD EPYC), summing to 2.0 min.", "BoltzTraP2, band interpolation and Boltzmann transport, 3 runs (15 atoms, 13 bands): from 5 s (55 irreducible k-points) to 6 s (306 irreducible k-points) on 4 vCPUs (AMD EPYC), summing to 16 s.", "Together these used 33 vCPU-minutes."]}}